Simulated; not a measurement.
{"formula": "Sn2AsSe", "space_group": "R-3m", "property": "Bader charges", "method": {"name": "r²SCAN+rVV10, with Bader's analysis of the density", "program": "our DFT code", "known_error": "In our tests on over 100 crystals, our DFT code's and VASP's mean charges of an element differed by 0.01 e in the median, and by about 0.3 e at most, in perchlorates, where our DFT code's match a calculation with all the electrons."}, "notes": ["A Bader charge is not an oxidation state: in a salt it's usually smaller, and in an alloy it also counts how the atoms share the space.", "Our own script averages the atoms' charges, and gives any maximum of the density on a bond between two like atoms of a non-metal or metalloid to those atoms.", "Electrons between the atoms, as in an electride, count as an atom's unless the density has a maximum there.", "The values leave out spin–orbit coupling."], "values": {"mean_charges_e": {"Sn": 0.83, "As": -0.83, "Se": -0.83}, "mean_basin_volumes_Å3": {"Sn": 22.3, "As": 26.4, "Se": 28.4}}, "structure": {"cell": {"a": 4.116, "c": 20.321}, "sites": [["Sn", "6c", 0, 0, 0.2547], ["As", "3a", 0, 0, 0], ["Se", "3b", 0, 0, 0.5]], "relaxed_in": "r²SCAN+rVV10", "starting_structure": "a calculated one from the Alexandria database"}, "ground_state": {"method": "r²SCAN+rVV10", "program": "our DFT code", "energy_above_hull_meV_per_atom": 56, "magnetic_order": "none"}, "run_times": {"this_property": ["Our DFT code, r²SCAN+rVV10 single point with Bader charges (4 atoms, 2,048 k-points): 12 s on 4 vCPUs (AMD EPYC)."]}}